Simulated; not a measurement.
{"formula": "K3SbTe3", "space_group": "P2_13", "property": "band gap under pressure", "method": {"name": "r²SCAN+rVV10, from cells of slightly less and more volume with the shape and atoms relaxed, at 0 K", "program": "dft", "known_error": "In our tests of r²SCAN on nine mostly stiff crystals without moments, the gap's dE/d ln V was on average 1.0 eV from the measured one and its dE/dP 7 meV per GPa, though a soft crystal's error per GPa can be many times that."}, "notes": ["The slopes leave out spin–orbit coupling, which can change them.", "The remaining notes are on the crystal's structure and ground state.", "The gap in r²SCAN+rVV10 is typically 20 to 30% too narrow, by our tests.", "With spin–orbit coupling a gap in r²SCAN+rVV10 is usually too narrow, so it needn't be nearer the real one than the gap without."], "caution": "Some of these results are doubtful; see the notes after them.", "structure": {"cell": {"a": 10.303}, "sites": [["K", "4a", 0.0767, 0.0767, 0.0767], ["K", "4a", 0.3176, 0.3176, 0.3176], ["K", "4a", 0.8262, 0.8262, 0.8262], ["Sb", "4a", 0.5319, 0.5319, 0.5319], ["Te", "12b", -0.0003, 0.2258, 0.3864]], "relaxed_in": "r²SCAN+rVV10", "starting_structure": "a measured one from the Crystallography Open Database"}, "values": {"gap_slope_with_pressure_meV_per_GPa": -36.5, "gap_slope_with_log_volume_eV": 0.48, "least_direct_gap_slope_with_log_volume_eV": 0.46, "hydrostatic_bulk_modulus_GPa": 13.2}, "ground_state": {"method": "r²SCAN+rVV10", "program": "dft", "energy_above_hull_meV_per_atom": 0, "band_gap_eV": 1.96, "band_gap_with_spin_orbit_eV": 1.77, "magnetic_order": "none"}, "notes_on_the_results": {"notes": ["With 2% less and more volume (steps of 0.02 in ln V), and the shape and atoms relaxed, the pressure changes by +0.28 and −0.25 GPa, which is a bulk modulus of 13.2 GPa.", "The r²SCAN+rVV10 gap changes by −10 meV when squeezed and by +9 meV when stretched, so dE/d ln V is 0.48 eV and dE/dP is −36.5 meV per GPa.", "The gap stays direct, so the least direct gap has nearly the same slope.", "A slope of under 1 eV in the volume is within the method's error, so even its sign is unsure.", "The remaining notes are on the crystal's structure and ground state.", "The ground state's band edges weren't searched for again with spin–orbit coupling, so its gap with that may be too wide."]}, "run_times": {"this_property": ["r²SCAN+rVV10 relaxation in a fixed cell, 3 runs (28 atoms, 54 k-points): from 25 s (1 step) to 55 s (4 steps) on 16 vCPUs (AMD EPYC), summing to 2.2 min.", "r²SCAN+rVV10 single point with band energies, 3 runs (28 atoms, 3×3×3 k-mesh, bands at 29 k-points): 47 to 49 s each on 16 vCPUs (AMD EPYC), summing to 2.4 min.", "Together these used 73 vCPU-minutes."]}}